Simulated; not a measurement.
{"formula": "YCu2Al", "space_group": "P6_3/mmc", "property": "optical response and colour of a metal", "method": {"name": "r²SCAN", "program": "dft", "known_error": "In our tests on 21 metals, its reflectance near 633 nm missed the measured one by 4 percentage points in the median, but by 19 to 28 in copper, TiN and AuAl₂, and in an earlier test by 38 in VN."}, "notes": ["The spectrum is that of independent particles, without local fields or spin–orbit coupling. The free electrons' damping isn't calculated, but taken as 0.1 eV. The transitions between bands are smeared by 0.1 eV, and their lifetimes, which would smooth peaks and dips, are left out.", "A reflectance is a flat surface's at normal incidence, and the colour is that of its mirror reflection in daylight. They and ε are means over polarisations. The film is free-standing and has that mean ε, and the sunlight is AM1.5G. The sphere is far smaller than the wavelength, and a value for a range is a mean over photon energy. The dip is the lowest clear local minimum from 390 to 750 nm, and its place is only rough.", "r²SCAN puts the filled d bands of Cu too high, so any transitions from them begin too low, in a true metal by some tenths of an eV.", "The lowest plasmon is taken as the first energy at which ε₁ rises through zero with an ε₂ under 2, or under 5 if that zero is sharp. The strongest peak of energy loss can lie far higher. Over 8 eV ε₁ often grazes zero, so the plasmon can be many eV wide, and another zero could have counted. Its energy hasn't been tested against measurement."], "caution": "The crystal's structure or ground state is in some doubt; see the notes after the results.", "values": {"unscreened_plasma_energy_of_free_electrons_eV": 4.97, "least_unscreened_plasma_energy_over_polarisations_eV": 3.66, "polarisation_of_plasmon_and_onset": "across c", "lowest_plasmon_eV": 13.7, "interband_onset_eV": null, "reflectance_percent": {"450 nm": 39, "550 nm": 55, "633 nm": 55, "650 nm": 54}, "permittivity_at_633_nm": {"ε1": -3.4, "ε2": 16}, "dip_in_reflectance": {"wavelength_nm": 420, "reflectance_percent": 36}, "interband_ε2": {"0.5 eV": 51, "0.75 eV": 29, "1 eV": 25, "1.25 eV": 17, "1.5 eV": 11, "2 eV": 15, "3 eV": 8.5, "5 eV": 8.2}, "plasmonic_quality_−ε1/ε2_at_633_nm": 0.21, "colour_CIELAB": {"L*": 78, "a*": -4, "b*": 14, "C*": 14}, "sunlight_absorbed_by_an_opaque_piece_percent": 40, "daylight_through_a_10_nm_film_percent": 33, "width_of_hyperbolic_range_eV": 0.0, "absorption_of_a_small_sphere_in_water_um2_per_um3": {"400 to 700 nm": 23, "700 to 1350 nm": 7.6}, "mean_interband_ε2_from_800_to_2500_nm": 24}, "structure": {"cell": {"a": 4.262, "c": 8.806}, "sites": [["Y", "2c", "1/3", "2/3", 0.25], ["Cu", "4f", "1/3", "2/3", 0.5707], ["Al", "2a", 0, 0, 0]], "relaxed_in": "r²SCAN", "starting_structure": "a calculated one from the Alexandria database"}, "ground_state": {"method": "r²SCAN", "program": "dft", "energy_above_hull_meV_per_atom": 16, "magnetic_order": "none"}, "notes_on_the_results": {"notes": ["The free electrons' plasma energy is 4.97 eV (5.5 across c and 3.7 along c). The plasmon is given for light polarised across c, where the crystal conducts best. That polarisation's ε₁ first rises through zero at 2.76 eV, but with an ε₂ of 6.6 that is too damped to count as a plasmon. The lowest zero that is sharp, or has little loss, is the plasmon at 13.70 eV.", "Up to 8 eV, the mean ε₂ of the transitions between bands has local peaks of 16 at 1.9 eV, 11 at 3.3 eV and 9.0 at 4.6 eV. For light polarised across c, the ε₂ of the transitions between bands is already over 1 at 0.3 eV, the lowest energy that is looked at, so no onset is given. A clear window, in which it stays under 1 just above the plasmon, is looked for only where the plasmon lies under 5 eV.", "Between 0.5 and 5 eV, a small sphere of it in water absorbs with its most prominent peak at 2.71 eV, where its cross-section for each volume is 33 μm² per μm³ and ε is −0.56 + 6.8i for the polarisation that absorbs most. By 5 eV that cross-section has risen further, to 64. The sphere's plasmon needs ε₁ near −3.5 and a small ε₂.", "From 2.77 eV to 4.64 eV, ε₁ is negative for one polarisation and positive for another, and that is the widest of several such stretches. But to count as hyperbolic it has to be larger in size than ε₂ in both, and no such range is 0.05 eV wide. Within that stretch it comes nearest at 4.20 eV, where ε is 2.8 + 9.3i across c and −2.2 + 7.5i along c.", "The remaining notes are on the crystal's structure and ground state.", "Learned potentials relaxed some other structures of this formula and put them higher, and DFT didn't calculate them, so one may still be lower."]}, "run_times": {"this_property": ["r²SCAN single point with independent-particle optics (8 atoms, 500 k-points, 106 bands, k·p interpolation between the k-points): 40 s on 4 vCPUs (AMD EPYC)."]}}